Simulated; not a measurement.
{"fragment": "SiH2Cl", "formula": "SiH2Cl", "face": "ZrSi₂(021)", "about": "Part of a network of reactions for the thermal atomic layer deposition of ZrSi2 on itself. The slab was cut from the crystal at rev-vdW-DF2's lattice (a = 3.698, b = 14.789, c = 3.674 Å), and is 8.9 Å thick, with its lowest 56% of atoms held and Si outermost. In rev-vdW-DF2 it had the lowest surface energy, by only 2.8%, of 36 endings of 9 low-index faces that aren't polar, each in its smallest cell, at chemical potentials midway between those of the film's equilibria with its two neighbouring solids. In rev-vdW-DF2's tests of this slab with Cl, CO and an adatom, a finer k-mesh than the energies' moved an energy of adsorption by up to 0.02 eV (1.3%), a wider cell (where the site was the same) by 0.03 eV (2.3%), and more held layers by 0.10 eV (7.1%), where the percentages are of those energies' mean size. By rev-vdW-DF2's static energies this ending would take up more Si even at the film's Si-poor limit, so a lone fragment here binds to a face that would probably be partly covered.", "method": "Plane-wave PAW DFT. rev-vdW-DF2 made the structures and vibrations, from starts that learned potentials proposed, and r²SCAN+rVV10, optB88-vdW and RPBE are single points on those structures. optB88-vdW is close kin to rev-vdW-DF2, so their agreement shows little, and RPBE has no dispersion, so it binds large fragments too weakly. A star marks what is adsorbed. Each fragment is alone in its cell on a clean face, where a film that grows is crowded and rough. Energies are electronic, with no zero-point energy unless they say so. The slab is Zr18Si36, with its lowest 30 atoms held, in a cell of 0.92 nm² by 25 Å, with a dipole correction. Its k-mesh is 2×2 shifted for structures and 3×3 for energies, which are extrapolated from a Gaussian smearing of 0.2 eV. Each energy had a search for lower electronic states. rev-vdW-DF2's also tested for a magnet, and the other methods have spin only where it found one. Free molecules and solids were relaxed in rev-vdW-DF2 too, in cells and meshes of their own, and each method has one cutoff for them and the slab. Atoms count as bonded within 1.22 times the sum of their covalent radii plus 0.1 Å, and hollows of different stacking aren't told apart. Wavenumbers are with the slab held still, so by the reduced mass the stretch of a bond to one of its atoms is too low, by up to about half where that atom is much the lighter.", "search": "The learned potential PET-MAD relaxed 40 starts, which were made by docking it at random sites. It then tried 16 changes to the lowest. Another learned potential relaxed 96 more starts. DFT relaxed 5 of the proposed structures.", "known_errors": ["Against 9 binding energies of H, O and small molecules on Ru, Rh and Ir, derived from measurements, the mean absolute error was 0.33 eV (29% of the mean size) in rev-vdW-DF2, 0.49 (43%) in r²SCAN+rVV10, 0.33 (29%) in optB88-vdW and 0.29 (25%) in RPBE. In rev-vdW-DF2, all of them were too strong. RPBE's error is mostly that of NH₃ and two alkanes, which it binds too weakly or not at all. In rev-vdW-DF2, 7 differences between them of over 0.2 eV (0.61 on average) were 25% off, and 100% had the right sign. So rev-vdW-DF2 missed our pass mark (0.2 eV and 25%, with differences under 50% off and 85% right in sign). Trends between faces are barely tested. No measured case had a halogen, a precursor or a large ligand, or was on Mo or a compound.", "A random 75 early fragments were searched again, about three times as hard and from another seed. In rev-vdW-DF2 that found a state over 0.1 eV lower (3% of a mean formation energy) in 6 of them, by at most 0.8 eV. The larger ones among them had had about 50 to 65 starts on PET-MAD, where later ones have 112."], "first_starts_that_became_something_else_on_PET-MAD": {"SiH2* + Cl*": 2, "SiHCl* + H*": 1}, "formation_energy_eV": {"reaction": "SiH4(g) + HCl(g) → SiH2Cl* + 1.5 H2(g)", "rev-vdW-DF2": -1.93, "r²SCAN+rVV10": -2.04, "optB88-vdW": -1.92, "RPBE": -1.25, "range": "0.79 eV, 44% of their mean size (0.12 eV without RPBE)", "signs": "agree"}, "in_rev-vdW-DF2": {"bonded": "Si to 1 Si and 1 Zr; H to 1 Zr", "bonds_to_the_slab_Å": {"Si1–Si(s)": [2.32], "Si1–Zr(s)": [2.99], "H2–Zr(s)": [2.14]}, "own_bonds_Å": {"Si1–H2": 1.56, "Si1–H3": 1.49, "Si1–Cl4": 2.07}, "bader_charge_e": -0.28, "bader_charges_e": {"Si1": 1.75, "H2": -0.67, "H3": -0.62, "Cl4": -0.75}, "work_function_eV": {"clean": 4.95, "with_it": 4.91}, "d_band_centre_of_the_bonded_atoms_when_clean_eV": 1.31, "largest_move_of_a_slab_atom_Å": 0.2, "wavenumbers_cm-1": "40 58 115 173 291 454 517 676 756 1100 1751 2167", "poses_and_their_eV_above_it_on_the_structures_mesh": [["Si to 1 Si and 1 Zr; H to 1 Zr", 0.0], ["Si to 1 Si; Cl to 1 Zr", 0.15], ["Si to 1 Si and 1 Zr; H to 1 Zr", 0.23], ["Si to 1 Si and 1 Zr; H to 1 Zr; Cl to 1 Zr", 0.49]], "structure_Å": "Si1 0.00 0.00 1.44; H2 -1.29 0.80 1.07; H3 0.80 0.96 2.24; Cl4 -0.71 -1.48 2.70; Zr(s) -1.40 0.82 -1.06; Si(s) 0.94 -0.75 -0.54"}, "run_times": ["a search for a fragment's poses with the learned potential PET-MAD (58 atoms): 134 s on 16 vCPUs (Intel Xeon).", "relaxations with a learned potential, and not DFT (58 atoms): 13 s on one shared H100.", "rev-vdW-DF2 relaxation of a slab, 6 runs (54 to 58 atoms): 18 to 110 s each on 16 vCPUs (AMD EPYC, Intel Xeon).", "rev-vdW-DF2 single point on a slab, with a search for lower electronic states, 3 runs (54 to 58 atoms): 11 to 97 s each on 16 vCPUs (AMD EPYC).", "r²SCAN+rVV10 single point on a slab, with a search for lower electronic states, 2 runs (54 to 58 atoms): 105 to 145 s each on 16 vCPUs (Intel Xeon).", "optB88-vdW single point on a slab, with a search for lower electronic states, 2 runs (54 to 58 atoms): 23 to 50 s each on 16 vCPUs (AMD EPYC, Intel Xeon).", "RPBE single point on a slab, with a search for lower electronic states, 2 runs (54 to 58 atoms): 16 to 20 s each on 16 vCPUs (AMD EPYC).", "rev-vdW-DF2 force constants of an adsorbate by finite differences in the DFT code (58 atoms): 135 s on 16 vCPUs (AMD EPYC)."]}